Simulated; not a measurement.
{"formula": "SrLa2In2", "space_group": "P4/mbm", "property": "relaxed structure and formation energy", "method": {"name": "r²SCAN", "program": "dft", "known_error": "On alloys and other crystals with few anions or none in our tests, it missed measured formation enthalpies by 0.05 eV per atom and volumes by 1.5% on average. Its competing phases and elements may have used any of our builds. Put on one zero, their energies agreed within 0.13 meV per atom in nine of ten, but about one magnetic run in fifty ended in another state."}, "notes": ["A learned potential took the relaxation's first steps, and DFT finished it. No distortion of lower symmetry was looked for, except any that an order of spins or orbitals brings, so the crystal may be unstable against one.", "The hull is built from a list of measured and predicted phases of these elements, in the same method. Most of those were relaxed by a learned potential and then loosely by DFT, which in a few left the potential's cell as it was.", "The states at the Fermi level are averaged over about 0.1 eV.", "The formation energy is relative to fcc Sr (ferromagnetic in r²SCAN, unlike the real metal; the moments lower that metal by about 8 meV per Sr atom), double hcp La and tetragonal In.", "Our list of phases has no other structure of this formula, so none was compared.", "r²SCAN can give a metal moments that are too large, or that the real one lacks, and can choose the wrong order."], "caution": "Some of these results are doubtful; see the notes after them.", "structure": {"cell": {"a": 8.901, "c": 4.458}, "sites": [["Sr", "2a", 0, 0, 0], ["La", "4h", 0.1726, 0.6726, 0.5], ["In", "4g", 0.3792, 0.8792, 0]], "relaxed_in": "r²SCAN", "before_relaxation": {"source": "a calculated one from the Alexandria database", "space_group": "P4/mbm", "cell": {"a": 9.191, "c": 4.115}, "sites": [["Sr", "2a", 0, 0, 0], ["La", "4h", 0.1695, 0.6695, 0.5], ["In", "4g", 0.3744, 0.8744, 0]]}}, "values": {"formation_energy_eV_per_atom": -0.506, "energy_above_hull_meV_per_atom": 58, "cohesive_energy_eV_per_atom": 3.4, "band_gap_eV": 0.0, "states_at_fermi_level_per_eV_per_atom": 0.68, "unenhanced_sommerfeld_coefficient_mJ_per_K2_per_mol_of_atoms": 1.6, "density_g_per_cm3": 5.59, "volume_Å3_per_atom": 35.32, "magnetic_order": "ferromagnetic", "kind_of_order_is_decided_in_this_method": false, "net_moment_μB_per_formula_unit": 1.05, "dimensions_of_bonding": 3, "is_polar": false, "nearest_neighbours_Å": {"In–In": 3.04, "La–In": 3.43, "Sr–In": 3.54}, "neighbours": {"Sr": "4 In at 3.54 Å, 8 La at 3.98 Å and 2 Sr at 4.46 Å", "La": "6 In (2 at 3.43 and 4 at 3.46 Å) and 4 Sr at 3.98 Å", "In": "1 In at 3.04 Å, 6 La (2 at 3.43 and 4 at 3.46 Å) and 2 Sr at 3.54 Å"}, "lowest_mixture_of_other_formulas": [{"formula": "SrLaIn", "space_group": "Pnma", "share_of_atoms": 0.6, "formation_energy_eV_per_atom": -0.5, "structure_is_from": "OQMD"}, {"formula": "LaIn", "space_group": "I4/mmm", "share_of_atoms": 0.4, "formation_energy_eV_per_atom": -0.66, "structure_is_from": "our own calculations"}], "energy_above_that_mixture_meV_per_atom": 58}, "notes_on_the_results": {"notes": ["A rougher run with slight opposed spins ended close enough in energy to parallel spins that those may not be the lowest, so the kind of order isn't decided."]}, "run_times": {"relaxation_and_ground_state": ["The learned potential PET-MAD, first guess at the structure, which DFT may not use (10 atoms): 10 s on 4 vCPUs (AMD EPYC).", "r²SCAN single point, 7 runs (10 atoms): from 8 s (90 k-points, light settings) to 26 s (32 k-points, spin-polarised) on 4 vCPUs, summing to 2.2 min.", "r²SCAN single point, 3 runs (20 atoms, spin-polarised, light settings): from 12 s (54 k-points) to 19 s (48 k-points) on 16 vCPUs (AMD EPYC), summing to 44 s.", "r²SCAN relaxation, 5 runs (10 atoms): from 14 s (108 k-points, spin-polarised, 2 steps) to 25 s (108 k-points, spin-polarised, 7 steps) on 16 vCPUs (AMD EPYC), summing to 97 s.", "r²SCAN single point with band energies (10 atoms, 252 k-points, bands at 74 k-points, spin-polarised): 33 s on 16 vCPUs (AMD EPYC).", "Together these used 56 vCPU-minutes."]}}